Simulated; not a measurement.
{"formula": "V6O5F19", "space_group": "P1", "property": "relaxed structure and formation energy", "method": {"name": "r²SCAN+U+rVV10 (U = 1 eV on V)", "program": "dft", "known_error": "On oxides and halides with a U in our tests, it missed measured formation enthalpies by 0.03 eV per atom and volumes by 2% on average; but in 131 F-rich crystals, r²SCAN+rVV10, mostly without a U, made every volume smaller than the measured one, by 6% on average. Its competing phases and elements may have used any of our builds. Put on one zero, their energies agreed within 0.13 meV per atom in nine of ten, but about one magnetic run in fifty ended in another state."}, "notes": ["DFT took every step of the relaxation. No distortion of lower symmetry was looked for, except any that an order of spins or orbitals brings, so the crystal may be unstable against one.", "The energies of the metals with a U, and of O₂, F₂ and Cl₂, each have a shift that is fitted to measured formation enthalpies.", "In our tests on fluorides of Cr and Co, the method favoured the metal's higher valence by about 0.2 eV per metal atom, which bears on the energy above the hull.", "A label such as V1 counts that element's sites, in the structure's order.", "The formation energy is relative to V's fitted energy, O₂'s fitted energy and F₂'s fitted energy.", "Its gap is called direct or indirect in the zone of the magnetic cell, which is twice as large as the crystal's primitive cell and folds its bands.", "In our tests on five chlorides and bromides, the gap in r²SCAN with a U was up to 1.5 eV too narrow. We have tested no fluoride, whose gap may be several eV too narrow.", "r²SCAN+U+rVV10 can choose the wrong magnetic order, or give one to a crystal that really has none.", "A U can give moments to a compound with one d electron that really has none, as it does the metal SrVO₃, and VO₂, whose ions really pair."], "caution": "Some of these results are doubtful; see the notes after them.", "values": {"formation_energy_eV_per_atom": -2.719, "energy_above_hull_meV_per_atom": 27, "band_gap_eV": 1.86, "gap_is_direct": false, "least_direct_gap_eV": 1.94, "density_g_per_cm3": 3.36, "volume_Å3_per_atom": 12.3, "magnetic_order": "antiferromagnetic", "kind_of_order_is_decided_in_this_method": true, "net_moment_μB_per_formula_unit": 0.0, "dimensions_of_bonding": 2, "is_polar": true, "nearest_neighbours_Å": {"V–O": 1.57, "V–F": 1.73}, "neighbours": {"V1 and V4": "2 O (1 at 1.57 and 1 at 2.33 to 2.35 Å) and 4 F at 1.74 to 1.95 Å [VO₂F₄ octahedron, uneven bonds, angles 76 to 104°]", "V2": "1 O at 1.60 Å and 5 F at 1.73 to 2.19 Å [VOF₅ octahedron, uneven bonds, angles 78 to 102°]", "V3 and V6": "2 O (1 at 1.61 and 1 at 2.04 to 2.07 Å) and 4 F (3 at 1.73 to 1.78 and 1 at 2.29 to 2.36 Å) [VO₂F₄ octahedron, uneven bonds, angles 75 to 105°]", "V5": "5 F at 1.73 to 2.02 Å and 1 O at 2.05 Å [VF₅O octahedron, uneven bonds, angles 84 to 96°]", "O1 and O3": "2 V (1 at 1.57 and 1 at 2.33 to 2.35 Å) (143 to 144° apart)", "O2, O4 and O5": "2 V (1 at 1.60 to 1.61 and 1 at 2.04 to 2.07 Å) (148 to 151° apart)", "F1, F2, F3, F8, F9, F10, F11, F12, F13, F17, F18 and F19": "1 V at 1.73 to 1.74 Å", "F4, F7, F15 and F16": "2 V at 1.87 to 2.02 Å (136 to 153° apart)", "F5, F6 and F14": "2 V (1 at 1.77 to 1.82 and 1 at 2.19 to 2.36 Å) (138 to 143° apart)"}, "shortest_distances_of_other_pairs_Å": {"V–V": 3.51}, "lowest_mixture_of_other_formulas": [{"formula": "VOF3", "space_group": "P2_1/c", "share_of_atoms": 0.833, "formation_energy_eV_per_atom": -2.7, "structure_is_from": "our own calculations"}, {"formula": "VF4", "space_group": "P2_1/c", "share_of_atoms": 0.167, "formation_energy_eV_per_atom": -2.982}], "energy_above_that_mixture_meV_per_atom": 27, "lower_form_from_a_second_start": {"space_group": "P1", "cell": {"a": 5.473, "b": 5.457, "c": 12.197, "alpha": 77.07, "beta": 89.86, "gamma": 89.08}, "sites": [["V", "1a", 0, 0, 0], ["V", "1a", 0.0412, 0.4327, 0.333], ["V", "1a", 0.1453, 0.7277, 0.6669], ["V", "1a", 0.4996, 0.4998, 0.0004], ["V", "1a", 0.5656, 0.9094, 0.3331], ["V", "1a", 0.6427, 0.177, 0.667], ["O", "1a", 0.3044, 0.2924, 0.0008], ["O", "1a", 0.3533, 0.9298, 0.667], ["O", "1a", 0.8069, 0.7911, 0.9992], ["O", "1a", 0.8301, 0.6389, 0.3323], ["O", "1a", 0.8536, 0.9699, 0.6672], ["F", "1a", 0.0615, 0.7718, 0.5263], ["F", "1a", 0.0683, 0.4319, 0.1911], ["F", "1a", 0.0699, 0.107, 0.8582], ["F", "1a", 0.2985, 0.7769, -0.0004], ["F", "1a", 0.3138, 0.4488, 0.6666], ["F", "1a", 0.3228, 0.1376, 0.3341], ["F", "1a", 0.3066, 0.6334, 0.3327], ["F", "1a", 0.5603, 0.267, 0.526], ["F", "1a", 0.5702, 0.6016, 0.8583], ["F", "1a", 0.564, 0.9351, 0.189], ["F", "1a", 0.56, 0.1271, 0.808], ["F", "1a", 0.5655, 0.7866, 0.4767], ["F", "1a", 0.5716, 0.4632, 0.1422], ["F", "1a", 0.8103, 0.4488, 0.6671], ["F", "1a", 0.8113, 0.1451, 0.3336], ["F", "1a", 0.7963, 0.2742, 1.0007], ["F", "1a", 1.0635, 0.6308, 0.8078], ["F", "1a", 1.067, 0.2935, 0.4752], ["F", "1a", 1.0702, -0.0395, 0.1422]]}}, "structure": {"cell": {"a": 5.045, "b": 5.376, "c": 13.771, "alpha": 81.21, "beta": 89.9, "gamma": 89.11}, "sites": [["V", "1a", 0, 0, 0], ["V", "1a", 0.0318, 0.4339, 0.3371], ["V", "1a", 0.1481, 0.7258, 0.682], ["V", "1a", 0.5117, 0.4838, 0.0149], ["V", "1a", 0.546, 0.9063, 0.3425], ["V", "1a", 0.645, 0.1947, 0.6653], ["O", "1a", 0.3558, 0.2333, 0.0459], ["O", "1a", 0.388, 0.9, 0.706], ["O", "1a", 0.7611, 0.8447, 0.9691], ["O", "1a", 0.8561, 0.6854, 0.3081], ["O", "1a", 0.8873, 1.0163, 0.6406], ["F", "1a", 0.1748, 0.7339, 0.5563], ["F", "1a", 0.1708, 0.3921, 0.2251], ["F", "1a", 0.1832, 0.0723, 0.8927], ["F", "1a", 0.244, 0.7216, 0.0405], ["F", "1a", 0.281, 0.4142, 0.7085], ["F", "1a", 0.2571, 0.0823, 0.3758], ["F", "1a", 0.3397, 0.5853, 0.3728], ["F", "1a", 0.4493, 0.2324, 0.5601], ["F", "1a", 0.4398, 0.5648, 0.8908], ["F", "1a", 0.4502, 0.9034, 0.2223], ["F", "1a", 0.6745, 0.1768, 0.7915], ["F", "1a", 0.6714, 0.8355, 0.4603], ["F", "1a", 0.6771, 0.5239, 0.1221], ["F", "1a", 0.7773, 0.5006, 0.64], ["F", "1a", 0.7524, 0.2023, 0.3107], ["F", "1a", 0.8373, 0.3288, 0.9748], ["F", "1a", 0.9519, 0.6874, 0.7872], ["F", "1a", 0.9481, 0.3443, 0.4594], ["F", "1a", 0.9448, 0.0072, 0.1242]], "relaxed_in": "r²SCAN+U+rVV10 (U = 1 eV on V)", "before_relaxation": {"source": "a calculated one from the Materials Project", "space_group": "P1", "cell": {"a": 5.386, "b": 5.552, "c": 14.995, "alpha": 79.44, "beta": 89.68, "gamma": 88.28}, "sites": [["V", "1a", 0, 0, 0], ["V", "1a", 0.0277, 0.4143, 0.3361], ["V", "1a", 0.1103, 0.7256, 0.677], ["V", "1a", 0.5082, 0.4879, 0.0083], ["V", "1a", 0.546, 0.892, 0.3368], ["V", "1a", 0.6031, 0.1797, 0.6652], ["O", "1a", 0.3402, 0.2489, 0.0277], ["O", "1a", 0.3398, 0.8996, 0.6946], ["O", "1a", 0.7721, 0.8354, 0.9813], ["O", "1a", 0.8371, 0.6558, 0.3167], ["O", "1a", 0.8399, 0.9963, 0.648], ["F", "1a", 0.1049, 0.7463, 0.5579], ["F", "1a", 0.1195, 0.3903, 0.2247], ["F", "1a", 0.1407, 0.0838, 0.8921], ["F", "1a", 0.2535, 0.7322, 0.0295], ["F", "1a", 0.257, 0.4216, 0.6957], ["F", "1a", 0.2645, 0.0747, 0.3593], ["F", "1a", 0.3124, 0.5775, 0.3592], ["F", "1a", 0.4411, 0.2315, 0.5606], ["F", "1a", 0.4722, 0.5993, 0.8905], ["F", "1a", 0.4801, 0.8964, 0.2211], ["F", "1a", 0.6001, 0.146, 0.7848], ["F", "1a", 0.6218, 0.7969, 0.4527], ["F", "1a", 0.6389, 0.4968, 0.1159], ["F", "1a", 0.748, 0.4711, 0.6455], ["F", "1a", 0.7537, 0.1735, 0.316], ["F", "1a", 0.8184, 0.3179, 0.9787], ["F", "1a", 0.9453, 0.6628, 0.7811], ["F", "1a", 0.9698, 0.2955, 0.4516], ["F", "1a", 0.9811, 0.0037, 0.1179]]}}, "notes_on_the_results": {"notes": ["The hull is built from a list of measured and predicted phases of these elements, in the same method. Most of those were relaxed by a learned potential and then loosely by DFT, which in a few left the potential's cell as it was. Where a further search of such a phase's structure and magnetic order ended lower and lowers the hull, that result counts.", "The crystal's relaxation moved far from the starting structure.", "Through their 2 O and 4 F, V1, V3, V4 and V6 each share corners with 4 V (V–F/O–V 136 to 153°). Through their 1 O and 5 F, V2 and V5 each share corners with 4 V (V–O/F–V 142 to 153°).", "The strongest bonds, judged by their lengths, form layers, and the shortest contact between those is O–F at 2.82 Å.", "Started from a learned potential's guess instead, DFT relaxes the crystal into another form, with space group P1 and 11.84 Å³ per atom, which is 6 meV per atom lower. That form is antiferromagnetic, with moments of up to 0.73 μB within atomic spheres.", "Neighbours in that form: V1 and V4 have 2 O (1 at 1.57 and 1 at 2.33 Å) and 4 F at 1.74 to 2.02 Å [VO₂F₄ octahedron, uneven bonds, angles 76 to 103°]. V2 has 1 O at 1.60 Å and 5 F at 1.74 to 2.21 Å [VOF₅ octahedron, uneven bonds, angles 78 to 102°]. V3 and V6 have 2 O (1 at 1.60 and 1 at 2.06 to 2.10 Å) and 4 F (3 at 1.74 to 1.77 and 1 at 2.31 to 2.40 Å) [VO₂F₄ octahedron, uneven bonds, angles 75 to 104°]. V5 has 5 F at 1.73 to 2.09 Å and 1 O at 2.05 Å [VF₅O octahedron, uneven bonds, angles 83 to 96°]. O1, O2 and O3 have 2 V (1 at 1.57 to 1.60 and 1 at 2.10 to 2.33 Å) (176 to 177° apart). O4 and O5 have 2 V (1 at 1.60 and 1 at 2.05 to 2.06 Å) (175 to 178° apart). F1, F2, F3, F8, F9, F10, F11, F12, F13, F17, F18 and F19 have 1 V at 1.73 to 1.74 Å. F4, F15 and F16 have 2 V at 1.85 to 2.03 Å (163 to 173° apart). F5, F6 and F7 have 2 V (1 at 1.77 to 1.83 and 1 at 2.09 to 2.31 Å) (160 to 177° apart). F14 has 2 V at 1.76 and 2.40 Å (162° apart). The shortest V–V distance is 3.65 Å.", "In that form the strongest bonds, judged by their lengths, form layers, and the shortest contact between those is F–F at 2.75 Å.", "The other values and the later notes are of the crystal, and not of that form.", "Another structure of this formula, one from the Materials Project in space group P1 too but with its atoms arranged differently, lies 12 meV per atom below the crystal. That structure has a formation energy of −2.731 eV per atom and 11.9 Å³ per atom, and is listed with 30 atoms in its primitive cell. On its own mesh of k-points, that structure's gap is 1.8 eV in r²SCAN+U+rVV10 (a full calculation may find another magnetic order, and a gap that differs by about 1 eV).", "Occupations of the d shells' natural orbitals, out of 1 for each spin, with U = 1 eV on V: V1, 0.39, 0.34, 0.31, 0.28, 0.21 in both spins; V2, majority 0.37, 0.33, 0.32, 0.29, 0.22 and minority 0.36, 0.32, 0.29, 0.28, 0.22; V3, 0.36, 0.32, 0.31, 0.30, 0.22 in both spins; V4, 0.38, 0.33, 0.31, 0.28, 0.21 in both spins. Other sites are left out.", "The electrons with a U may settle in several states, and this is the lowest that a search found in this cell."]}, "run_times": {"relaxation_and_ground_state": ["The learned potential PET-OMat, first guess at the structure, which DFT may not use (30 atoms): 14 s on 4 vCPUs (AMD EPYC).", "r²SCAN+U+rVV10 single point, 43 runs: from 8 s (30 atoms, 24 k-points, light settings) to 2.5 min (60 atoms, 30 k-points, spin-polarised, light settings) on 16 vCPUs (Intel Xeon), summing to 27 min.", "r²SCAN+U+rVV10 search for the lowest filling of the orbitals, 4 runs (spin-polarised, light settings): from 26 s (30 atoms, 9 k-points) to 55 s (60 atoms, 4 k-points) on 16 vCPUs (Intel Xeon), summing to 2.3 min.", "r²SCAN+U+rVV10 relaxation, 13 runs (spin-polarised): from 47 s (30 atoms, 18 k-points, 2 steps) to 7.9 min (60 atoms, 18 k-points, 11 steps) on 16 vCPUs (Intel Xeon), summing to 39 min.", "r²SCAN+U+rVV10 single point with band energies, 2 runs (60 atoms, 60 k-points, spin-polarised): 6.0 min (bands at 57 k-points) and 7.0 min (bands at 60 k-points) on 16 vCPUs (Intel Xeon).", "Together these used 22 vCPU-hours."]}}